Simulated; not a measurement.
{"material": "amorphous CaHfO₃ on Si", "family": "amorphous insulators on silicon, germanium and other cubic channels", "design": {"channel": "Si", "host": "Hf", "guest": "Ca", "share": 0.5, "nitrogen": 0}, "what": "band alignment of amorphous CaHfO₃ and Si(001), as the mean of 10 stacks", "method": "A stack is periodic, with two abrupt interfaces on Si(001), and has no native oxide, interlayer, hydrogen or fixed charge. The insulator has just enough extra anions to take the electrons of the faces' cut bonds. The insulator was melted and quenched between the faces by the learned potential PET-MAD, with every mass set to 25 u, under restraints that keep the channel whole, its back bonds free of anions, the anions apart and the film unpolarised. Then r²SCAN relaxed it for up to about eight steps at one k-point, with the channel's inner planes held, and lined up the two sides by the potentials at their atoms. The insulator's edges are medians over 6 cells of the glass alone, which PET-MAD quenched and r²SCAN relaxed. They are from PBE0 with 1/ε∞ of exact exchange, in one snapshot of PET-MAD's zero-point and 300 K vibrations. The channel's edges are HSE06's at r²SCAN's lattice, with the valence edge raised as spin–orbit coupling raises r²SCAN's. The code is our DFT code, but for the channel's lattice and spin–orbit shift and the glass's ε∞, which are VASP's. The optical permittivity is from r²SCAN in VASP.", "check_against_measurements": {"summary": "This method failed its check, against internal photoemission from one group on 12 channels and photoemission from seven groups on silicon. Between channels, a change in the insulator's conduction edge over the channel's valence edge was 0.68 eV off (root mean square), where 0.5 was allowed and predicting no change gives 0.70. A change of insulator was 0.69 eV off for electrons, against 0.64, and 0.87 for holes, against 0.92. Without silica, both were about twice as far off as predicting no change. Against internal photoemission, the conduction edges of insulators other than silica lay 0.5 eV too low on silicon, on average, and 0.5 eV too high on germanium. Barriers for holes were 0.7 eV too high on average, and Al₂O₃'s and HfO₂'s on silicon 0.9 to 2.3 eV too high. Nine of the alloy channels weren't compared, SiGe among them. The channel's gap, which the barrier for electrons subtracts, is unchecked, as are the density, the permittivity and the bonds.", "properties": {}}, "caveats": ["The potential feels no long-range field, and it sets where the ions near the interface end up, and so the interface's dipole. Melting eight pairs again in r²SCAN moved their mean barriers by up to 0.7 eV, and the standard errors leave that out.", "A stack has a gap if r²SCAN gives it over 0.3 eV at its one k-point. The others are averaged in, and the mean is unsound if they are the majority.", "By our own rule, a cell is partly crystallised if its cations' strongest Bragg peak is over half a perfect crystal's. Glassy ones have 0.15 to 0.4 of it, and some lie between.", "The hybrid's gaps of these glasses can miss those of real films by about 2 eV either way. Silica's is 9.9 eV against a measured 8.9 (Afanas'ev and Stesmans, 2000)."], "against_photoemission": "This very pair wasn't compared. In the check's Al₂Hf₂O₇ on Si, the insulator's conduction edge over the channel's valence edge is 0.76 eV below one group's measured value, and the barrier for holes is 1.77 eV above one group's measured value. In the check's HfO₂ on Si, the insulator's conduction edge over the channel's valence edge is 0.65 eV below the median of 3 series of measurements (whose values span 0.1 eV), and the barrier for holes is 1.12 eV above the median of 6 series of measurements (whose values span 0.6 eV). In the check's Hf₀.₇Si₀.₃O₂ on Si, the insulator's conduction edge over the channel's valence edge is 0.37 eV below the median of 2 series of measurements (whose values span 0.5 eV), and the barrier for holes is 1.20 eV above the median of 2 series of measurements (whose values span 0.6 eV). In the check's Hf₀.₉Si₀.₁O₂ on Si, the insulator's conduction edge over the channel's valence edge is 0.25 eV below one group's measured value, and the barrier for holes is 0.63 eV above one group's measured value. This design may miss by another amount.", "percent_of_stacks_with_a_gap": 100.0, "channel_gap_ev": 1.117, "values": {"electron_barrier_ev": 1.688, "hole_barrier_ev": 3.138, "insulator_gap_ev": 5.943, "density_g_cm3": 5.965, "optical_permittivity": 3.475}, "standard_errors_of_sampling": {"electron_barrier_ev": 0.145, "hole_barrier_ev": 0.125, "insulator_gap_ev": 0.109, "density_g_cm3": 0.09, "optical_permittivity": 0.061}, "standard_deviation_between_stacks_ev": 0.333, "with_the_glass_edges_from": {"r2scan": {"electron_barrier_ev": 1.039, "hole_barrier_ev": 1.935}, "hse06": {"electron_barrier_ev": 1.327, "hole_barrier_ev": 2.631}, "dielectric_dependent_pbe0_at_rest": {"electron_barrier_ev": 1.79, "hole_barrier_ev": 3.228}}, "partly_crystallised_but_counted_with_the_rest": {"stacks": "0 of 10", "cells_of_the_glass": "0 of 6"}, "definitions": "The barrier for holes is the channel's valence edge less the insulator's, and that for electrons is the insulator's conduction edge less the channel's. By our own rule, the glass's valence edge passes over one filled level for every 20 anions, which in oxides usually puts it 0.2 to 0.7 eV under the highest, and with nitrogen can put it further. Its conduction edge passes over up to as many empty levels that are spread over fewer than ten atoms.", "run_times": ["r²SCAN and HSE06 on the channel's crystal in our DFT code (8 atoms): 26 s on 16 vCPUs (Intel Xeon).", "melt, quench and vibrations of the glass with PET-MAD, 6 runs (105 atoms): 2,150 to 2,675 s each on 4 vCPUs (AMD EPYC).", "r²SCAN relaxation of the glass in our DFT code, 6 runs (105 atoms): 153 to 1,442 s each on 16 vCPUs (AMD EPYC, Intel Xeon).", "levels of the glass in our DFT code, once with HSE06 and twice with dielectric-dependent PBE0, 6 runs (105 atoms): 426 to 1,017 s each on 16 vCPUs (AMD EPYC, Intel Xeon).", "melt and quench of the insulator on the channel with PET-MAD, 10 runs (219 atoms): 526 to 1,757 s each on 16 vCPUs (AMD EPYC, Intel Xeon).", "r²SCAN relaxation of the stack in our DFT code, 10 runs (219 atoms): 156 to 546 s each on 16 vCPUs (AMD EPYC, Intel Xeon)."]}